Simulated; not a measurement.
{"formula": "Rb2Ac2NpS6", "space_group": "C2/m", "property": "relaxed structure and formation energy", "method": {"name": "r²SCAN+rVV10", "program": "dft", "known_error": "On compounds of Pa to Cm in our tests, with or without rVV10, it missed over 50 measured formation enthalpies by 0.07 to 0.08 eV per atom and 147 volumes by 2.2% on average."}, "notes": ["A learned potential took the relaxation's first steps, and DFT finished it. No distortion of lower symmetry was looked for, except any that an order of spins or orbitals brings, so the crystal may be unstable against one.", "The values with spin–orbit coupling rest on a further run, with no atom moved and the spins started along c. All the others leave it out. With Pa to Cm we haven't tested the coupling's effect on the formation energy against measurement, and it can differ much between functionals and between programs.", "The hull is built from a list of measured and predicted phases of these elements, in the same method. Most of those were relaxed by a learned potential and then loosely by DFT, which in a few left the potential's cell as it was.", "In our tests the cohesive energies of Th to Cm missed by up to 1 eV per atom.", "A label such as S1 counts that element's sites, in the structure's order.", "The formation energy is relative to bcc Rb, fcc Ac, α-Np and orthorhombic S₈.", "Our list of phases has no other structure of this formula, so none was compared.", "A partly filled 5f shell has several states in r²SCAN, and a calculation can end in one that is up to 0.1 eV per atom above the lowest, with another gap and another ranking of the magnetic orders.", "The moments on neptunium are the spins alone, without the orbital moment, which opposes the spin and is usually as large or larger. The real moments on neptunium, and their order, may be quite different, or they may vanish.", "Actinium and neptunium have no stable isotopes, so this crystal is radioactive.", "With spin–orbit coupling a gap in r²SCAN+rVV10 is usually too narrow, so it needn't be nearer the real one than the gap without.", "r²SCAN+rVV10 can choose the wrong magnetic order, or give one to a crystal that really has none."], "caution": "Some of these results are doubtful; see the notes after them.", "structure": {"cell": {"a": 7.511, "b": 12.801, "c": 8.065, "beta": 108.03}, "sites": [["Rb", "4g", 0, 0.1707, 0], ["Ac", "4h", 0, 0.335, 0.5], ["Np", "2c", 0, 0, 0.5], ["S", "4i", 0.2359, 0, 0.3049], ["S", "8j", 0.2182, 0.1558, 0.6942]], "relaxed_in": "r²SCAN+rVV10", "before_relaxation": {"source": "a calculated one from the Alexandria database", "space_group": "C2/m", "cell": {"a": 7.546, "b": 12.878, "c": 8.206, "beta": 107.5}, "sites": [["Rb", "4g", 0, 0.168, 0], ["Ac", "4h", 0, 0.3348, 0.5], ["Np", "2c", 0, 0, 0.5], ["S", "4i", 0.2386, 0, 0.3098], ["S", "8j", 0.215, 0.156, 0.6892]]}}, "values": {"formation_energy_eV_per_atom": -2.059, "energy_above_hull_meV_per_atom": 70, "cohesive_energy_eV_per_atom": 5.03, "band_gap_eV": 1.45, "gap_is_direct": false, "least_direct_gap_eV": 1.47, "density_g_per_cm3": 4.75, "volume_Å3_per_atom": 33.51, "magnetic_order": "ferromagnetic", "kind_of_order_is_decided_in_this_method": false, "net_moment_μB_per_formula_unit": 3.0, "formation_energy_with_spin_orbit_eV_per_atom": -2.054, "band_gap_with_spin_orbit_eV": 1.3, "dimensions_of_bonding": 3, "is_polar": false, "nearest_neighbours_Å": {"Np–S": 2.71, "Ac–S": 2.97, "Rb–S": 3.36}, "neighbours": {"Rb": "6 S (4 at 3.36 and 2 at 3.50 Å) [RbS₆ octahedron, angles 72 to 104°]", "Ac": "6 S (2 at 2.97, 2 at 2.99 and 2 at 3.00 Å) [AcS₆ octahedron, angles 78 to 99°]", "Np": "6 S (2 at 2.71 and 4 at 2.74 Å) [NpS₆ octahedron, angles 87 to 93°]", "S1": "1 Np at 2.71 Å, 2 Ac at 2.99 Å and 2 Rb at 3.36 Å", "S2": "1 Np at 2.74 Å, 2 Ac at 2.97 and 3.00 Å and 2 Rb at 3.36 and 3.50 Å"}, "lowest_mixture_of_other_formulas": [{"formula": "Ac2NpS5", "space_group": "Pnma", "share_of_atoms": 0.364, "formation_energy_eV_per_atom": -2.372, "structure_is_from": "Alexandria"}, {"formula": "RbAcS2", "space_group": "R-3m", "share_of_atoms": 0.364, "formation_energy_eV_per_atom": -2.184, "structure_is_by_analogy": true}, {"formula": "Rb2NpS3", "space_group": "C2/m", "share_of_atoms": 0.273, "formation_energy_eV_per_atom": -1.73, "structure_is_from": "Alexandria"}], "energy_above_that_mixture_meV_per_atom": 70}, "notes_on_the_results": {"notes": ["Another state ties with parallel spins, which are shown by convention.", "Through its 6 S, Ac shares edges with 3 Ac and 3 Np. Through its 6 S, Np shares edges with 6 Ac. That count leaves out Rb.", "The magnetic order is undecided, since the lowest states are too close to rank with confidence. The spins lie 7.4 Å or more apart and hardly couple, so they would be paramagnetic at all but the lowest temperatures.", "The gap depends on the order: in r²SCAN+rVV10 and on the same k-points, another state, with opposed spins and no net moment, has a gap that is 0.08 eV wider.", "The band gap is indirect, from the zone-boundary point k = (0, 1, 0.5) to the zone-boundary point k = (0.5, 0.5, −0.5). Both edges of the gap belong to the majority spin. The least direct gap within one spin lies at the zone-boundary point k = (0, 1, 0.5). r²SCAN puts the filled 5f levels of neptunium too high and the empty ones too low, so the real gap may be much wider than r²SCAN's. Here k is in the reciprocal axes of the conventional cell."]}, "run_times": {"relaxation_and_ground_state": ["The learned potential PET-OMat, first guess at the structure, which DFT may not use (11 atoms): 14 s on 4 vCPUs (Intel Xeon).", "r²SCAN+rVV10 single point, 8 runs (11 atoms): from 30 s (3×3×3 k-mesh, light settings) to 5.0 min (3×3×3 k-mesh, spin-polarised) on 4 vCPUs (Intel Xeon), summing to 21 min.", "r²SCAN+rVV10 single point, 8 runs (spin-polarised): from 50 s (22 atoms, 12 k-points, light settings) to 4.1 min (11 atoms, 5×5×5 k-mesh) on 16 vCPUs, summing to 16 min.", "r²SCAN+rVV10 relaxation (11 atoms, 3×3×3 k-mesh, spin-polarised, 7 steps): 92 s on 16 vCPUs (AMD EPYC).", "r²SCAN+rVV10 single point with band energies, 3 runs (11 atoms, spin-polarised): from 2.4 min (3×3×3 k-mesh, bands at 11 k-points) to 4.5 min (144 k-points, bands at 48 k-points) on 16 vCPUs (Intel Xeon), summing to 10 min.", "r²SCAN+rVV10+SOC single point with band energies, 2 runs (11 atoms, 3×3×3 k-mesh): 2.4 min (bands at 11 k-points) and 4.2 min (with a search for the band edges over many further k-points) on 16 vCPUs.", "Together these used 11 vCPU-hours."]}}